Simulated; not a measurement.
{"formula": "CaLaZnSn", "space_group": "F-43m", "property": "orbital make-up of the electronic states", "method": {"name": "r²SCAN, with Löwdin's projections of the states", "program": "our DFT code", "known_error": "In our tests on 61 crystals, our DFT code and VASP agreed within 0.05 eV on a centre and 1 point on a share nine times in ten, but another choice of orbitals often changes a share by 10 to 60% of itself, and typically moves a centre by 0.1 eV, or by 0.3 for an early metal's d and 0.7 for a metal's p."}, "notes": ["Our DFT code projects the states on free atoms' orbitals, made orthogonal by Löwdin's method, and our own script averages over energy, so counts and shares are approximate.", "A shell's centre is the mean energy of the middle 80% of its filled states, over all its element's atoms, and its marks are the means around their 10% and 90% points. Its count includes its share of the bonds, so a formally empty shell has one too.", "In our tests against measurement (in arXiv:1505.05245 and arXiv:2007.11150), r²SCAN put the d states of Zn and Cd 1.6 to 3.2 eV too high.", "Energies are from the Fermi level, and states are counted down to −12 eV, or −17 for La 5d, Zn 3d, Sn 5s and Sn 5p. A shell may have gaps between its marks, so its centre is a mean and needn't be a level. Weight in a distant band can pull a mark far out, and the centre too.", "Densities of states are of both spins, and are converged to about 5%, except beside narrow peaks and in dips. Those at the Fermi level are averaged over about 0.1 eV, so beside a steep edge they take in its tail.", "The rest of the states lies in shells that aren't named, such as most elements' outer s, or in no orbital, as between the atoms. Most metals' empty p shells aren't projected on, so their neighbours' counts and shares take in part of that weight.", "The empty d shell of Ca is projected on for the shares, and not for the counts.", "The d shells of Ca and La are wide enough to take in part of the neighbours' states, so their weight in the filled states and at the Fermi level can be too high.", "The f shell of La is empty in the free atom, so its count is mixed in from other states, and its weight in the filled states and at the Fermi level depends much on the projection.", "These states are calculated without spin–orbit coupling, which would split Sn 5p."], "values": {"filled_shells": {"La 5d": {"electrons_per_atom": 2.6, "centre_eV": -2.18, "lower_mark_eV": -5.8, "upper_mark_eV": -0.2}, "La 4f": {"electrons_per_atom": 0.2, "centre_eV": -1.08, "lower_mark_eV": -3.3, "upper_mark_eV": -0.1}, "Zn 3d": {"electrons_per_atom": 10.0, "centre_eV": -7.46, "lower_mark_eV": -7.6, "upper_mark_eV": -7.4}, "Sn 5s": {"electrons_per_atom": 1.5, "centre_eV": -7.48, "lower_mark_eV": -7.9, "upper_mark_eV": -5.7}, "Sn 5p": {"electrons_per_atom": 3.4, "centre_eV": -2.02, "lower_mark_eV": -3.8, "upper_mark_eV": -1.1}}, "states_at_the_fermi_level_per_eV_per_atom": 0.76, "mean_states_per_eV_per_atom_in_ranges_from_the_fermi_level": {"−1.5 to 0 eV": 0.43, "−0.3 to 0 eV": 0.69, "0 to 0.3 eV": 0.77, "0 to 1.5 eV": 1.1}, "shares_at_the_fermi_level_percent": {"La 5d": 42, "Ca 3d": 22, "La 4f": 7, "Sn 5p": 7, "Sn 5s": 2, "the rest": 21}, "states_at_the_fermi_level_per_eV_per_atom_of_its_element": {"Ca 3d": 0.66, "La 5d": 1.27, "La 4f": 0.21, "Zn 3d": 0.006, "Sn 5s": 0.047, "Sn 5p": 0.21}}, "structure": {"cell": {"a": 7.634}, "sites": [["Ca", "4a", 0, 0, 0], ["La", "4b", 0.5, 0.5, 0.5], ["Zn", "4c", 0.25, 0.25, 0.25], ["Sn", "4d", 0.75, 0.75, 0.75]], "relaxed_in": "r²SCAN", "starting_structure": "a calculated one from the Alexandria database"}, "ground_state": {"method": "r²SCAN", "program": "our DFT code", "energy_above_hull_meV_per_atom": 117, "magnetic_order": "none"}, "notes_on_the_results": {"notes": ["Within 1.5 eV of the Fermi level the density of states, per eV and atom and averaged over about 0.1 eV, is highest (2.03) at the upper end of that range. Within 1.5 eV of the Fermi level it is lowest (0.12) at −0.55 eV."]}, "run_times": {"this_property": ["Our DFT code, r²SCAN single point with density of states, 2 runs (4 atoms, 8×8×8 k-mesh, 15×15×15 k-mesh for the density of states): 24 to 47 s each on 4 vCPUs.", "Of these, the runs added for the analysis of the shells (methods run: r²SCAN) used 3.1 vCPU-minutes.", "Of these, the runs added for the analysis of the Fermi level (methods run: r²SCAN) used 96 vCPU-seconds.", "A calculation may also rest on runs that weren't added for it."]}}